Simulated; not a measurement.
{"formula": "BaYAuSe3", "space_group": "Cmcm", "property": "lattice thermal conductivity", "of": {"temperature_K": 300}, "method": {"name": "harmonic phonons by finite displacements in r²SCAN+rVV10", "program": "Our DFT code for the forces and phonopy 4.13 for the interpolation, with our own scripts for the force constants and sums", "known_error": "In our tests of r²SCAN, 11 of 136 crystals with a measured structure had an imaginary mode, and in 7 crystals whose lowest mode was at 20i to 73i cm⁻¹, VASP's lay within 9 cm⁻¹ of it."}, "notes": ["Wavevectors q are in the reciprocal axes of the conventional cell. After ≡ comes the shortest equivalent one.", "The values leave out spin–orbit coupling.", "The remaining notes are on the crystal's structure and ground state.", "The gap in r²SCAN+rVV10 is typically 20 to 30% too narrow, by our tests."], "values": {"conductivity_W_per_m_K": null}, "structure": {"cell": {"a": 4.213, "b": 14.101, "c": 10.664}, "sites": [["Ba", "4c", 0, 0.2481, 0.25], ["Y", "4a", 0, 0, 0], ["Au", "4c", 0, 0.5368, 0.25], ["Se", "4c", 0, 0.9213, 0.25], ["Se", "8f", 0, 0.3615, 0.5485]], "relaxed_in": "r²SCAN+rVV10", "starting_structure": "a calculated one from the Alexandria database"}, "ground_state": {"method": "r²SCAN+rVV10", "program": "our DFT code", "energy_above_hull_meV_per_atom": 16, "magnetic_order": "none"}, "notes_on_the_results": {"notes": ["No conductivity was calculated, since the Boltzmann equation needs every phonon to be real.", "There are imaginary modes at 2 of the 6 wavevectors that were calculated. The lowest calculated mode is 17i cm⁻¹ at the zone-boundary point q = (1, 0, 0) ≡ (0, 1, 0). It has 78% of its kinetic energy on Au and 14% on Se, and moves the atoms mostly along a. Au moves furthest. So the crystal would probably distort at 0 K, unless zero-point motion prevents it. Heat can make such a structure stable, which harmonic phonons can't show."]}, "run_times": {"this_property": ["Our DFT code, r²SCAN+rVV10 single point (12 atoms, 96 k-points): 22 s on 4 vCPUs (AMD EPYC).", "Our DFT code, r²SCAN+rVV10 single point, 55 runs: from 12 s (12 atoms, 96 k-points) to 38 s (24 atoms, 48 k-points) on 16 vCPUs (AMD EPYC), summing to 24 min.", "Our DFT code, r²SCAN DFPT permittivity and Born charges with their ground state (12 atoms, 81 k-points, further k-points of its own for the field's response): 56 s on 16 vCPUs (AMD EPYC).", "phonopy, phonon spectrum and thermal properties from given force constants (12 atoms): 5 s on 4 vCPUs (Intel Xeon).", "phonopy, phonon density of states from given force constants (12 atoms): 2 s on 4 vCPUs (Intel Xeon).", "Together these used 6.8 vCPU-hours."]}}